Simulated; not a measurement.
{"formula": "Ba8IrPt2", "space_group": "C2/m", "property": "Bader charges", "method": {"name": "r²SCAN, with Bader's analysis of the density", "program": "our DFT code", "known_error": "In our tests on over 100 crystals, our DFT code's and VASP's mean charges of an element differed by 0.01 e in the median, and by about 0.3 e at most, in perchlorates, where our DFT code's match a calculation with all the electrons."}, "notes": ["Sites are numbered by element in the order of the structure's list, and are given only where an element's atoms differ by 0.05 e or more.", "A Bader charge is not an oxidation state: in a salt it's usually smaller, and in an alloy it also counts how the atoms share the space.", "Our own script averages the atoms' charges, and gives any maximum of the density on a bond between two like atoms of a non-metal or metalloid to those atoms.", "Electrons between the atoms, as in an electride, count as an atom's unless the density has a maximum there.", "The values leave out spin–orbit coupling."], "structure": {"cell": {"a": 15.304, "b": 9.24, "c": 7.697, "beta": 107.75}, "sites": [["Ba", "4i", 0.1252, 0, 0.7629], ["Ba", "4i", 0.3762, 0, 0.2634], ["Ba", "8j", 0.1283, 0.2267, 0.2584], ["Ir", "2a", 0, 0, 0], ["Pt", "4i", 0.263, 0, 0.518]], "relaxed_in": "r²SCAN", "starting_structure": "a calculated one from the Alexandria database"}, "values": {"mean_charges_e": {"Ba": 0.74, "Ir": -2.08, "Pt": -1.77}, "charges_of_unlike_sites_e": {"Ba1": 0.8, "Ba2": 0.3, "Ba3": 0.93}, "mean_basin_volumes_Å3": {"Ba": 46.3, "Ir": 47.6, "Pt": 45.6}, "electrons_outside_the_atoms_per_formula_unit": 0.31}, "ground_state": {"method": "r²SCAN", "program": "our DFT code", "energy_above_hull_meV_per_atom": 54, "magnetic_order": "none"}, "notes_on_the_results": {"notes": ["The density has maxima away from the nuclei, whose 0.31 electrons per formula unit belong to no atom."]}, "run_times": {"this_property": ["Our DFT code, r²SCAN single point with Bader charges (11 atoms, 168 k-points): 19 s on 16 vCPUs (AMD EPYC)."]}}